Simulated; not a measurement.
{"formula": "Sc5Sn2Sb", "space_group": "I4/mcm", "property": "Mössbauer parameters", "of": {"nucleus": "121Sb"}, "method": {"name": "r²SCAN", "program": "dft", "known_error": "In our tests its isomer shifts missed 16 measured ones by 0.5 mm/s on average, and its quadrupole couplings missed 83 measured ones of various elements, three of them Sb's, by 10% in the median."}, "notes": ["The parameters are for atoms at rest. Velocities are for the γ ray of 37.13 keV. The coupling is eQVzz, for the ground level's tabulated quadrupole moment Q of −543 mb (Stone, IAEA, INDC(NDS)-0833, 2021).", "The hyperfine field rests on the calculated magnetic order, leaves out its orbital and dipolar parts, and isn't given as a value. At Sb in Pd₂MnSb it was 15% too large (Phys. Rev. C 13, OSTI 7362589).", "The isomer shift is against InSb, from the density at the nucleus by a straight line that is fitted to the measured shifts of 16 sites. In our tests that line put InSb itself at +0.47 mm/s, and not at zero. How well it ranks similar crystals hasn't been tested.", "Spin–orbit coupling is left out, which can move the gradients at and beside Sn and Sb. In our tests it moved some heavy elements' by next to nothing, and Bi's in Bi₂Se₃ by over half.", "The gradients are those of the magnetic state, whose order, uneven filling of the orbitals or slight distortion can give a site a gradient or an asymmetry that the structure's symmetry forbids.", "The remaining notes are on the crystal's structure and ground state.", "r²SCAN can give a metal moments that are too large, or that the real one lacks, and can choose the wrong order."], "values": {"sites": {"Sb": {"isomer_shift_mm_per_s": 1.74, "quadrupole_coupling_mm_per_s": -0.6, "Vzz_1e21_V_per_m2": 1.38, "asymmetry": 0, "Vzz_axis": "along c (towards a neighbouring Sc)", "contact_hyperfine_field_T": null}}}, "structure": {"cell": {"a": 7.593, "c": 13.009}, "sites": [["Sc", "4c", 0, 0, 0], ["Sc", "16l", 0.1574, 0.6574, 0.1525], ["Sn", "8h", 0.3565, 0.8565, 0], ["Sb", "4a", 0, 0, 0.25]], "relaxed_in": "r²SCAN", "starting_structure": "a guess, made by putting other elements into a known structure and scaling its cell"}, "ground_state": {"method": "r²SCAN", "program": "dft", "energy_above_hull_meV_per_atom": 92, "magnetic_order": "ferromagnetic"}, "notes_on_the_results": {"notes": ["At Sb the calculation gives a contact hyperfine field of −5.2 T, counted as positive along the crystal's net spin moment.", "By Löwdin's projections, Sb's valence shell holds 1.59 s and 4.08 p electrons, of which the p orbital along the axis of Vzz holds 1.36 electrons, and the two across it 1.36 each on average. These counts move charge from anions to cations, so they compare only between sites with like neighbours, and to about 0.03 electron. In our tests an imbalance of under 0.2 electron followed the gradient poorly. In a few test crystals an s electron was worth about −19 mm/s of shift, and a p electron +1."]}, "run_times": {"this_property": ["r²SCAN single point with electric field gradients, 2 runs (16 atoms, spin-polarised): 40 s (245 k-points) and 53 s (600 k-points) on 16 vCPUs.", "r²SCAN single point (16 atoms, 256 k-points, spin-polarised): 39 s on 16 vCPUs (AMD EPYC).", "Together these used 35 vCPU-minutes."]}}